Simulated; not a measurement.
{"formula": "HfSe3", "space_group": "P2_1/m", "property": "point defect", "of": {"defect": "F on Se's site", "site": ["Se", "2e", 0.7372, 0.25, 0.4469]}, "method": {"name": "HSE06 supercell at one k-point, with the atoms held where r²SCAN+rVV10 left them after a search in PBEsol, and corrected for its size", "program": "VASP 6.6.1, with our DFT code for the band gap and the permittivities, and pydefect 0.10.1 for the correction", "known_error": "Twenty donors' levels were 0.13 eV from measured ones on average, but the eight deeper than 0.1 eV were 0.3 off and the worst 1.2."}, "notes": ["Charges from +1 to −3 were calculated, in a supercell of 48 atoms whose images lie 10.3 Å apart. There, at one mean-value k-point, away from Γ, VASP relaxed 18 defect structures with PBEsol, and then, with r²SCAN+rVV10, the best at each charge that the defect held. A relaxation stops, often at its first step in the second functional, once it is predicted to gain under 4 meV more in the first or 8 meV in the second, and that gain is counted. One that runs out of steps may have up to 50 meV left. The size correction (after Kumagai and Oba) uses a static permittivity of 6.7 to 16.5 by axis. Of three sites it is on the one that is lowest at a charge of +1, by 0.54 and 0.54 eV in PBEsol. Its other charges were started only there, and on another site its levels may differ.", "A DX centre isn't ruled out, since the search has missed that deep state of charge −1 in other such donors. Only the nearest neighbours are listed, so longer bonds may be left out.", "A shallow level's depth isn't the hybrid's own, since the model takes its mass and permittivity from the study in r²SCAN.", "The remaining notes are on the crystal's structure and ground state.", "With spin–orbit coupling a gap in r²SCAN+rVV10 is usually too narrow, so it needn't be nearer the real one than the gap without."], "caution": "The crystal's structure or ground state is in some doubt; see the notes after the results.", "structure": {"cell": {"a": 5.404, "b": 3.726, "c": 9.464, "beta": 97.66}, "sites": [["Hf", "2e", 0.214, 0.25, 0.3435], ["Se", "2e", 0.047, 0.25, 0.8259], ["Se", "2e", 0.6117, 0.25, 0.8307], ["Se", "2e", 0.7372, 0.25, 0.4469]], "relaxed_in": "r²SCAN+rVV10", "starting_structure": "a calculated one from the Materials Project"}, "values": {"host_band_gap_eV": 0.94, "stable_charges": [1, 0], "transition_levels": [{"charges": "+1/0", "above_valence_band_eV": 0.9, "below_conduction_band_eV": 0.04, "kind": "shallow donor"}]}, "ground_state": {"method": "r²SCAN+rVV10", "program": "our DFT code", "energy_above_hull_meV_per_atom": 0, "magnetic_order": "none"}, "notes_on_the_results": {"notes": ["VASP then ran HSE06 on three of the defect's structures and on the perfect cell, with the atoms held. Those are the states that were stable in r²SCAN or might become so, and the hybrid hasn't tested any other charge. The valence-band top is the perfect cell's highest level, moved by r²SCAN's step from its k-point to the true top, and the gap of 0.9 eV is HSE06's by our DFT code. These values leave out spin–orbit coupling, which narrows the ground state's gap by 0.11 eV.", "As the Fermi level rises through the gap, the defect's charge goes from +1 to 0. (+1/0) is shallow: no deeper state of its electron was found, and a hydrogen-like model with a calculated band mass of 0.42 free-electron masses binds it by roughly 0.041 eV. No negative state was found to be stable in the gap (though the crossing (+1/−1) lies only 0.42 eV inside the conduction band).", "Counting from the valence-band top, the study from r²SCAN+rVV10's energies, in the same gap, has (+1/0) shallow, about 0.041 eV from the conduction-band bottom by a hydrogen-like model.", "At a charge of +1, it has 2 Hf at 2.18 Å, where Se had 4 Hf at 2.71 to 2.88 Å, and lies 0.7 Å off the site.", "The remaining notes are on the crystal's structure and ground state.", "At its size, the gap in r²SCAN+rVV10 is typically 20 to 40% too narrow, by our tests, and can be under half the real one."]}, "run_times": {"this_property": ["Our DFT code, r²SCAN single point, 2 runs (8 atoms): 7 s (48 k-points) and 14 s (210 k-points) on 4 vCPUs (AMD EPYC).", "Our DFT code, r²SCAN single point with band energies (8 atoms, 126 k-points, bands at 191 k-points): 7 s on 16 vCPUs (AMD EPYC).", "Our DFT code, r²SCAN single point with band energies, 3 runs (8 atoms): from 10 s (126 k-points, bands at 19 k-points) to 12 s (126 k-points, bands at 24 k-points) on 4 vCPUs (AMD EPYC), summing to 33 s.", "Our DFT code, HSE06 single point with band energies (8 atoms, 80 k-points, bands at 4 k-points): 2.0 min on 16 vCPUs (Intel Xeon).", "Our DFT code, r²SCAN DFPT Γ-point phonons, permittivity and Born charges with their ground state (8 atoms, 126 k-points, 840-point k-mesh for the density and further k-points of its own for the field's response): 11 min on 16 vCPUs (AMD EPYC).", "pydefect, finite-size charge corrections, 21 runs: 2 to 4 s each on 4 vCPUs, summing to 44 s.", "Its runs, timed or not, include those on the perfect crystal, and the semilocal search for the defect's structures."]}}